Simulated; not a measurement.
{"formula": "CaBe2P2", "space_group": "P-3m1", "property": "relaxed structure and formation energy", "method": {"name": "r²SCAN", "program": "dft", "known_error": "On compounds other than oxides and halides in our tests, it missed measured formation enthalpies by 0.06 eV per atom and volumes by 1.6% on average. Its competing phases and elements may have used any of our builds. Put on one zero, their energies agreed within 0.13 meV per atom in nine of ten, but about one magnetic run in fifty ended in another state."}, "notes": ["A learned potential took the relaxation's first steps, and DFT finished it. No distortion of lower symmetry was looked for, except any that an order of spins or orbitals brings, so the crystal may be unstable against one.", "The hull is built from a list of measured and predicted phases of these elements, in the same method. Most of those were relaxed by a learned potential and then loosely by DFT, which in a few left the potential's cell as it was.", "The formation energy is relative to fcc Ca, hcp Be and black P (measured enthalpies usually start from red P or else from white P, which lies higher).", "Our list of phases has no other structure of this formula, so none was compared."], "values": {"formation_energy_eV_per_atom": -0.86, "energy_above_hull_meV_per_atom": 0, "cohesive_energy_eV_per_atom": 4.15, "band_gap_eV": 1.0, "gap_is_direct": false, "least_direct_gap_eV": 1.74, "density_g_per_cm3": 2.49, "volume_Å3_per_atom": 16.02, "magnetic_order": "none", "dimensions_of_bonding": 3, "is_polar": false, "nearest_neighbours_Å": {"Be–P": 2.23, "Ca–P": 2.86}, "neighbours": {"Ca": "6 P at 2.86 Å [CaP₆ octahedron, angles 82 to 98°]", "Be": "4 P (1 at 2.23 and 3 at 2.25 Å) [BeP₄ tetrahedron, angles 106 to 113°]", "P": "4 Be (1 at 2.23 and 3 at 2.25 Å) and 3 Ca at 2.86 Å"}, "shortest_distances_of_other_pairs_Å": {"Be–Be": 2.7, "Ca–Be": 3.3, "Ca–Ca": 3.74}, "lowest_mixture_of_other_formulas": [{"formula": "Be3P2", "space_group": "P4_2/nmc", "share_of_atoms": 0.5, "formation_energy_eV_per_atom": -0.331, "structure_is_by_analogy": true}, {"formula": "Ca2BeP2", "space_group": "Ibam", "share_of_atoms": 0.5, "formation_energy_eV_per_atom": -1.149, "structure_is_from": "our own calculations"}], "energy_above_that_mixture_meV_per_atom": -120}, "structure": {"cell": {"a": 3.742, "c": 6.604}, "sites": [["Ca", "1a", 0, 0, 0], ["Be", "2d", "1/3", "2/3", 0.3777], ["P", "2d", "1/3", "2/3", 0.7158]], "relaxed_in": "r²SCAN", "before_relaxation": {"source": "a calculated one from the Materials Project", "space_group": "P-3m1", "cell": {"a": 3.746, "c": 6.61}, "sites": [["Ca", "1a", 0, 0, 0], ["Be", "2d", "1/3", "2/3", 0.3771], ["P", "2d", "1/3", "2/3", 0.7156]]}}, "notes_on_the_results": {"notes": ["Through its 6 P, Ca shares edges with 6 Ca and 6 Be, and corners with 12 Be. Through its 4 P, Be shares edges with 3 Ca and 3 Be, and corners with 6 Ca and 6 Be (Be–P–Be 113°).", "The relaxed crystal is itself among the listed phases, one from the Materials Project, and the Materials Project or the COD lists a sample in its space group.", "No moments survive from a start with parallel spins.", "The band gap is indirect, from Γ to M. The least direct gap lies at Γ.", "At its size, the gap in r²SCAN is typically 20 to 40% too narrow, by our tests, and can be under half the real one."]}, "run_times": {"relaxation_and_ground_state": ["r²SCAN single point, 2 runs (5 atoms): 5 s (576 k-points) and 6 s (144 k-points, spin-polarised) on 4 vCPUs (AMD EPYC).", "r²SCAN relaxation (5 atoms, 288 k-points, 6 steps): 9 s on 4 vCPUs (AMD EPYC).", "r²SCAN single point with band energies, 3 runs (5 atoms, 144 k-points): from 4 s (bands at 27 k-points) to 6 s (bands at 125 k-points) on 4 vCPUs (AMD EPYC), summing to 15 s.", "Together these used 2.3 vCPU-minutes."]}}